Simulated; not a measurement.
{"kind": "a ferroelectric domain wall's energy and its barrier to moving", "material": "AlN", "phase": "wurtzite (P6₃mc), whose non-polar parent has flat hexagonal layers. That phase is assumed, and needn't be the stable one, nor switch in practice", "condition": "a bulk crystal strained across its polar axis, by +5% in both directions, with c relaxed, as in a film", "wall": "180° wall on (21-30), an IDB* with a kink every 2½ cells, whose step moves those kinks", "method": "Plane-wave PAW DFT at 0 K, with no applied field and no zero-point energy, in our DFT code, whose builds are named with the runs below. The main method is r²SCAN+rVV10, on whose forces the structures were relaxed. The periodic cell has 108 sites and two walls, and is 29 Å long. Its first two vectors are the single domain's, and its third was free, under that domain's own stress, so that the energies are enthalpies. The two domains were joined at a plane and relaxed, from 3 starts. The learned potential PET-MAD then relaxed 15 shaken or shifted copies of one wall, and found no other low form that passed our tests. The step is a climbing elastic band of 7 images, on which one wall moves by 1.07 Å to its next like place, everywhere at once. PET-MAD relaxed 4 starting paths, and DFT 1 of them, with steps that the potential proposed. All that was done again in r²SCAN and PBEsol, each from its own relaxed crystal. The values in LDA and HSE06 are single points on the main method's structures, stretched to each one's own lattice, which tend to agree better than separate relaxations would. Our DFT code's energies are on a 4×3×1 k-mesh through Γ, where the relaxations had it shifted, at a cutoff of 540 eV (510 in HSE06). Its search for lower electronic states was on for each of those points, which were closed shells, without spin. A real wall moves far more easily, by small nuclei and with the help of heat.", "numerical_checks": "In a few early wurtzites and PbTiO₃, VASP's wall energies and barriers on the same structures lay within 3% of these. In 19 walls a search three times as wide changed no energy by over 0.1%, and lowered no barrier by over 3.4 mJ/m² (7%). In short cells of 17 wurtzites and PbTiO₃ the RPA's wall energies lay 3 to 14% over r²SCAN's, and its barriers within 9%. In AgI, CuI and CuBr its energies were 25 to 290% higher, and its barriers up to 41%. In nine fluorites its energies lay within 3%, but for the Pbca wall's, which were about 10 mJ/m² (35 to 71%) lower, and its barriers were up to 54% higher. In longer cells GaN's values moved by under 1%, and the energy and barrier of PbTiO₃'s 90° wall by 1.5 and 11%.", "series": ["The 180° wall on (21-30), an IDB* with a kink every 2½ cells, whose step moves those kinks, in bulk AlN that is strained across its polar axis, changing the biaxial strain"], "lab_check": "No measured barrier or binding energy was found, nor any directly measured wall energy, so those are unchecked. The main method met five of six marks on walls' structure and gap, which were set beforehand. At GaN's (10-10) wall one domain's Ga layers lie 7.5 pm along c from the other's N layers, against a measured 8 ± 1 (7% less), and the wall expands by 4.7 pm, against 0 ± 4, which is the miss (1.7% of the planes' spacing; Labat et al., doi:10.1021/acsnano.5b03857). That plane is lower than (11-20), as is seen. The gap there is unchanged within 0.4%, where luminescence suggests a fall of 0.55% (arXiv:1607.04036). That met its mark only barely, so small changes of a gap shouldn't be trusted. In GaN with 31% Sc, the steps between facing columns are 2% larger for the metals, and 15% smaller for N, than those imaged in a film that its authors modelled at that share (arXiv:2312.08645).", "wall_energy_mJ_per_m2": {"r²SCAN+rVV10": 221.8, "r²SCAN": 213.9, "PBEsol": 212.7, "LDA": 223.7, "HSE06": 215.9}, "barrier_to_one_step_mJ_per_m2": {"r²SCAN+rVV10": 112.1, "r²SCAN": 114.8, "PBEsol": 95.7, "LDA": 99.3, "HSE06": 110.3}, "agreement": "The methods agree on the sign of the wall's energy, and span 5% of the largest value. The methods agree on the sign of the barrier, and span 17% of the largest value.", "frame": "The wall lies in the xy plane, with the domain A above it and B below, and a step moves it upwards, so that B grows. From the non-polar parent, A's cations are shifted against its anions towards +x, and B's towards −x, and at a 90° wall both towards +z as well. A row is a line of atoms along x.", "in_r²SCAN+rVV10": {"single_domain": {"lattice_Å": {"a": 3.259, "c": 4.805}, "tensile_stress_GPa": {"a": 19.6, "c": 0.0}, "change_of_polarisation_as_the_wall_passes_by_Berry_phases_µC_per_cm2": 222.1}, "expansion_across_the_wall_pm": 4, "offset_of_A's_cation_lattice_from_B's_along_x_and_y_pm": [60, 0], "rows_across_the_wall": {"columns": "element, height above the wall (Å), shift along x (Å) from the middle of its three anions in the basal plane and the two along c", "rows": ["Al -6.8 -0.495", "Al -6.0 -0.495", "Al -5.7 -0.495", "Al -5.0 -0.495", "Al -4.6 -0.496", "Al -3.9 -0.496", "Al -3.6 -0.497", "Al -2.8 -0.494", "Al -2.5 -0.496", "Al -1.8 -0.493", "Al -1.4 -0.397", "Al -0.7 -0.395", "Al -0.4 -0.396", "Al 0.4 0.396", "Al 0.7 0.395", "Al 1.4 0.397", "Al 1.8 0.493", "Al 2.5 0.496", "Al 2.8 0.494", "Al 3.6 0.497", "Al 3.9 0.496", "Al 4.6 0.496", "Al 5.0 0.495", "Al 5.7 0.495", "Al 6.0 0.495", "Al 6.8 0.495", "Al 7.1 0.495"]}, "bonds_and_charges": {"about": "An ion's neighbours are the counter-ions within 1.27 times the mean of its three shortest bonds.", "in_a_domain": {"Al": {"ions_by_number_of_neighbours": {"4": 2}, "shortest_mean_longest_bond_Å": [1.908, 1.936, 1.946], "least_and_most_Bader_charge": [2.49, 2.49]}, "N": {"least_and_most_Bader_charge": [-2.49, -2.49]}}, "within_2.9_Å_of_the_wall": {"Al": {"ions_by_number_of_neighbours": {"4": 12}, "shortest_mean_longest_bond_Å": [1.903, 1.934, 1.953], "least_and_most_Bader_charge": [2.49, 2.5]}, "N": {"least_and_most_Bader_charge": [-2.5, -2.49]}}, "the_same_at_the_top_of_the_step": {"Al": {"ions_by_number_of_neighbours": {"4": 11}, "shortest_mean_longest_bond_Å": [1.903, 1.941, 2.298], "least_and_most_Bader_charge": [2.48, 2.5]}, "N": {"least_and_most_Bader_charge": [-2.5, -2.48]}}}, "step": {"wall's_area_in_the_cell_Å2": 41.4, "images'_energies_meV": [0, 86, 241, 290, 239, 290, 249, 100, 0], "share_of_the_step's_dipole_by_formal_charges": [0.0, 0.1, 0.22, 0.33, 0.5, 0.67, 0.77, 0.89, 1.0], "furthest_move": "Al, by 0.56 Å", "order": "The cell's 2 moving rows go one after another.", "field_that_would_tilt_every_image_below_the_start_to_first_order_MV_per_cm": 18.0}}, "in_r²SCAN": {"lattice_Å": {"a": 3.262, "c": 4.816}, "tensile_stress_GPa": {"a": 19.5, "c": 0.0}, "change_of_polarisation_as_the_wall_passes_by_Berry_phases_µC_per_cm2": 223.0}, "in_PBEsol": {"lattice_Å": {"a": 3.269, "c": 4.796}, "tensile_stress_GPa": {"a": 17.9, "c": 0.0}, "change_of_polarisation_as_the_wall_passes_by_Berry_phases_µC_per_cm2": 216.4}, "band_edges": {"about": "On the k-mesh, with the potentials lined up in the middles of the domains.", "r²SCAN+rVV10": {"gap_of_a_single_domain_eV": 3.863, "gap_of_the_cell_with_walls_eV": 3.778, "shifts_of_its_valence_and_conduction_edges_eV": [0.06, -0.03]}, "HSE06": {"gap_of_a_single_domain_eV": 4.596, "gap_of_the_cell_with_walls_eV": 4.51, "shifts_of_its_valence_and_conduction_edges_eV": [0.06, -0.03]}}, "structure_in_r²SCAN+rVV10": {"about": "The atoms within 5.5 Å of the plane where the domains were joined, in Å.", "cell": [[4.805, 0.0, 0.0], [0.0, 8.622, 0.0], [0.0, 3.082, 28.877]], "atoms": ["Al -0.225 -0.001 -4.995", "N 2.672 -0.001 -4.996", "Al 2.176 1.847 -4.643", "N 0.270 1.848 -4.640", "Al -0.226 5.542 -3.931", "N 2.672 5.540 -3.930", "Al 2.176 7.387 -3.578", "N 0.269 7.389 -3.573", "Al -0.226 2.461 -2.859", "N 2.674 2.465 -2.864", "Al 2.175 4.309 -2.504", "N 0.271 4.309 -2.508", "Al -0.227 8.010 -1.791", "N 2.675 8.004 -1.799", "Al 2.196 1.222 -1.462", "N 0.258 1.226 -1.453", "Al -0.207 4.949 -0.744", "N 2.662 4.935 -0.741", "Al 2.195 6.764 -0.391", "N 0.259 6.776 -0.384", "Al 0.357 1.858 0.391", "N 2.293 1.846 0.385", "Al 2.759 3.674 0.744", "N -0.110 3.687 0.742", "Al 0.356 7.400 1.463", "N 2.294 7.396 1.455", "Al 2.779 0.612 1.792", "N -0.123 0.618 1.800", "Al 0.377 4.313 2.505", "N 2.281 4.313 2.509", "Al 2.778 6.161 2.860", "N -0.122 6.158 2.866", "Al 0.376 1.235 3.579", "N 2.283 1.233 3.575", "Al 2.778 3.080 3.932", "N -0.120 3.082 3.931", "Al 0.376 6.775 4.644", "N 2.283 6.774 4.642", "Al 2.777 8.623 4.996", "N -0.120 8.623 4.997"]}, "run_times": ["r²SCAN+rVV10 relaxation of the unit cell in our DFT code, with starts or steps proposed by the learned potential PET-MAD, and its Berry phases, 2 runs (4 atoms): 26 to 27 s each on 8 vCPUs (AMD EPYC).", "r²SCAN+rVV10 relaxations and elastic bands of a clean wall in our DFT code, with starts or steps proposed by the learned potential PET-MAD (108 atoms): 920 s on 8 vCPUs (AMD EPYC).", "r²SCAN+rVV10 single points in our DFT code, with a search for lower electronic states (108 atoms): 90 s on 8 vCPUs (AMD EPYC).", "LDA relaxation of the unit cell in our DFT code, with starts or steps proposed by the learned potential PET-MAD, and its Berry phases, 2 runs (4 atoms): 17 to 28 s each on 8 vCPUs (AMD EPYC).", "LDA single points in our DFT code, with a search for lower electronic states (108 atoms): 57 s on 8 vCPUs (AMD EPYC).", "HSE06 relaxation of the unit cell in our DFT code, with starts or steps proposed by the learned potential PET-MAD, 2 runs (4 atoms): 19 to 25 s each on 8 vCPUs (AMD EPYC).", "HSE06 single points in our DFT code, with a search for lower electronic states (108 atoms): 36 s on one H200.", "r²SCAN relaxation of the unit cell in our DFT code, with starts or steps proposed by the learned potential PET-MAD, and its Berry phases, 2 runs (4 atoms): 22 to 27 s each on 8 vCPUs (AMD EPYC).", "r²SCAN relaxations and elastic bands of a clean wall in our DFT code, with starts or steps proposed by the learned potential PET-MAD (108 atoms): 811 s on 8 vCPUs (AMD EPYC).", "r²SCAN single points in our DFT code, with a search for lower electronic states (108 atoms): 73 s on 8 vCPUs (AMD EPYC).", "PBEsol relaxation of the unit cell in our DFT code, with starts or steps proposed by the learned potential PET-MAD, and its Berry phases, 2 runs (4 atoms): 20 to 27 s each on 8 vCPUs (AMD EPYC).", "PBEsol relaxations and elastic bands of a clean wall in our DFT code, with starts or steps proposed by the learned potential PET-MAD (108 atoms): 992 s on 8 vCPUs (AMD EPYC).", "PBEsol single points in our DFT code, with a search for lower electronic states (108 atoms): 62 s on 8 vCPUs (AMD EPYC)."]}